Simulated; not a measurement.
{"formula": "Ca3AsP2", "space_group": "P-62m", "property": "band gap under pressure", "method": {"name": "r²SCAN+rVV10, from cells of slightly less and more volume with the shape and atoms relaxed, at 0 K", "program": "dft", "known_error": "In our tests of r²SCAN on nine mostly stiff crystals without moments, the gap's dE/d ln V was on average 1.0 eV from the measured one and its dE/dP 7 meV per GPa, though a soft crystal's error per GPa can be many times that."}, "caution": "Some of these results are doubtful; see the notes after them.", "values": {"gap_slope_with_pressure_meV_per_GPa": -5.4, "gap_slope_with_log_volume_eV": 0.3, "least_direct_gap_slope_with_log_volume_eV": 0.62, "hydrostatic_bulk_modulus_GPa": 55.5}, "structure": {"cell": {"a": 7.698, "c": 5.757}, "sites": [["Ca", "3f", 0.3181, 0, 0], ["Ca", "3g", 0.641, 0, 0.5], ["As", "2e", 0, 0, 0.2858], ["P", "4h", "1/3", "2/3", 0.2012]], "relaxed_in": "r²SCAN+rVV10", "starting_structure": "a calculated one from the Open Quantum Materials Database"}, "ground_state": {"method": "r²SCAN+rVV10", "program": "dft", "energy_above_hull_meV_per_atom": 10, "band_gap_eV": 0.5, "magnetic_order": "none"}, "notes_on_the_results": {"notes": ["With 2% less and more volume (steps of 0.02 in ln V), and the shape and atoms relaxed, the pressure changes by +1.16 and −1.07 GPa, which is a bulk modulus of 55.5 GPa. Each 1% of volume changes a by 0.32% and c by 0.35%.", "The r²SCAN+rVV10 gap changes by −7 meV when squeezed and by +5 meV when stretched, so dE/d ln V is 0.30 eV and dE/dP is −5.4 meV per GPa.", "The least direct gap changes by −13 meV when squeezed and by +12 meV when stretched, so its dE/d ln V is 0.62 eV and its dE/dP is −11.1 meV per GPa.", "A slope of under 1 eV in the volume is within the method's error, so even its sign is unsure.", "The remaining notes are on the crystal's structure and ground state.", "At its size, the gap in r²SCAN+rVV10 is typically 20 to 40% too narrow, by our tests, and can be under half the real one."]}, "run_times": {"this_property": ["r²SCAN+rVV10 relaxation in a fixed cell, 5 runs (12 atoms, 175 k-points): from 7 s (1 step) to 17 s (4 steps) on 16 vCPUs (AMD EPYC), summing to 64 s.", "r²SCAN+rVV10 single point with band energies, 3 runs (12 atoms, 96 k-points, bands at 30 k-points): 21 to 33 s each on 4 vCPUs (Intel Xeon), summing to 76 s.", "Together these used 22 vCPU-minutes."]}}